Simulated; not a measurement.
{"formula": "Y5O4(TeO3)2Br3", "space_group": "C2/m", "property": "spin–orbit splittings at the band edges", "method": {"name": "r²SCAN with spin–orbit coupling", "program": "dft", "known_error": "In our tests on 11 semiconductors with no atom heavier than tellurium, r²SCAN's split-off energies were typically 5% under the measured ones (in Carrier and Wei, arXiv:cond-mat/0403409), while its gaps are usually too narrow, and its spin splittings have had only one test against measurement (Sakano et al., arXiv:1205.3005)."}, "notes": ["The bands, and so the gap, were made self-consistent with spin–orbit coupling, with no atom moved.", "The crystal has an inversion, which with time reversal keeps every level twofold, so no band's spins are split.", "Coordinates of k are in the reciprocal axes of the conventional cell.", "The remaining notes are on the crystal's structure and ground state.", "The gap in r²SCAN is typically 20 to 30% too narrow, by our tests.", "With spin–orbit coupling a gap in r²SCAN is usually too narrow, so it needn't be nearer the real one than the gap without."], "structure": {"cell": {"a": 12.251, "b": 5.538, "c": 10.281, "beta": 91.7}, "sites": [["Y", "2a", 0, 0, 0], ["Y", "4i", 0.2917, 0, 0.0964], ["Y", "4i", 0.3972, 0, 0.7844], ["Te", "4i", 0.0819, 0, 0.6818], ["Br", "2d", 0, 0.5, 0.5], ["Br", "4i", 0.1781, 0, 0.3549], ["O", "4i", 0.226, 0, 0.7345], ["O", "8j", 0.0487, 0.2451, 0.8051], ["O", "8j", 0.1458, 0.2515, 0.0548]], "relaxed_in": "r²SCAN", "starting_structure": "a guess, made by putting other elements into another crystal's structure, and relaxing or resizing it with learned potentials"}, "values": {"r²SCAN_gap_without_the_coupling_eV": 3.83, "r²SCAN_gap_with_the_coupling_eV": 3.72, "valence_top_at": "Γ", "conduction_bottom_at": "near k = (0.02, 0.51, −0.5)", "valence_spin_splitting_meV": 0, "valence_spin_splitting_coefficient_α_eV_Å": 0, "conduction_spin_splitting_meV": 0, "conduction_spin_splitting_coefficient_α_eV_Å": 0}, "ground_state": {"method": "r²SCAN", "program": "dft", "energy_above_hull_meV_per_atom": 0, "magnetic_order": "none"}, "notes_on_the_results": {"notes": ["Without the coupling, neither edge is a threefold level that lies clear of the other bands, so no split-off energy is given."]}, "run_times": {"this_property": ["r²SCAN+SOC single point with band energies (20 atoms, 30 k-points, with a search for the band edges over many further k-points): 28 s on 16 vCPUs (Intel Xeon)."]}}